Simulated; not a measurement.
{"formula": "AcAgOSe", "space_group": "P4/nmm", "property": "electric field gradients and quadrupole couplings", "method": {"name": "r²SCAN", "program": "dft", "known_error": "In our tests on 74 crystals, 83 quadrupole couplings of various elements lay typically 10% from the measured ones, and within 25% four times in five, though small ones can be far off."}, "notes": ["The gradients are for atoms at rest. Vzz is the tensor's principal value of largest size. A coupling is the size of eQVzz/h, for the isotope's tabulated quadrupole moment Q (Stone, IAEA, INDC(NDS)-0833, 2021).", "We haven't compared a gradient at Ac with measurement, so the known error doesn't cover it.", "The values leave out spin–orbit coupling.", "The remaining notes are on the crystal's structure and ground state.", "r²SCAN puts Cu's and Ag's filled d levels too high, so such a compound's gap is typically 0.6 to 1.1 eV too narrow, and can close.", "With spin–orbit coupling a gap in r²SCAN is usually too narrow, so it needn't be nearer the real one than the gap without."], "structure": {"origin_choice": 2, "cell": {"a": 4.242, "c": 9.51}, "sites": [["Ag", "2a", 0.75, 0.25, 0], ["Ac", "2c", 0.25, 0.25, 0.3657], ["O", "2b", 0.75, 0.25, 0.5], ["Se", "2c", 0.25, 0.25, 0.8123]], "relaxed_in": "r²SCAN", "starting_structure": "a calculated one from the Alexandria database"}, "values": {"sites": {"Ag": {"Vzz_1e21_V_per_m2": -1.3, "asymmetry": 0.0}, "Ac": {"Vzz_1e21_V_per_m2": 22.7, "asymmetry": 0.0}, "O": {"Vzz_1e21_V_per_m2": 0.4, "asymmetry": 0.0, "Vzz_axis": "along c", "isotope": "17O", "quadrupole_coupling_size_MHz": 0.246, "highest_NQR_line_MHz": 0.074}, "Se": {"Vzz_1e21_V_per_m2": 6.85, "asymmetry": 0.0}}}, "ground_state": {"method": "r²SCAN", "program": "dft", "energy_above_hull_meV_per_atom": 0, "magnetic_order": "none"}, "notes_on_the_results": {"notes": ["By Löwdin's projections, O's p orbital along the axis of Vzz holds 1.62 electrons, and the two across it 1.61 each on average. These counts move charge from anions to cations, so they compare only between sites with like neighbours, and to about 0.03 electron. In our tests an imbalance of under 0.2 electron followed the gradient poorly."]}, "run_times": {"this_property": ["r²SCAN single point with electric field gradients (8 atoms, 256 k-points): 8 s on 4 vCPUs (AMD EPYC).", "r²SCAN single point (8 atoms, 256 k-points): 10 s on 4 vCPUs (AMD EPYC).", "Together these used 72 vCPU-seconds."]}}